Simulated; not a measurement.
{"formula": "Tl3VSe4", "space_group": "I-43m", "property": "point defect", "of": {"defect": "N on Se's site"}, "method": {"name": "r²SCAN+rVV10 supercell at one k-point, searched from several starting structures in PBEsol, corrected for its size, and set against HSE06's band edges", "program": "VASP 6.6.1, with our DFT code for the band edges and the permittivity, and pydefect 0.10.1 for the correction", "known_error": "Twenty-four acceptors' levels were 0.26 eV from measured ones on average, and mostly too deep; formation energies were 0.5 eV off for Schottky and Frenkel pairs, nearly all in halides, and a like calculation of neutral oxygen vacancies was 0.8 eV off."}, "notes": ["Charges from +3 to −1 were calculated, in a supercell of 48 atoms whose images lie 10.9 Å apart. There, at one mean-value k-point, away from Γ, VASP relaxed 15 defect structures with PBEsol, and then, with r²SCAN+rVV10, the best at each charge that the defect held. A relaxation stops, often at its first step in the second functional, once it is predicted to gain under 4 meV more in the first or 8 meV in the second, and that gain is counted. One that runs out of steps may have up to 50 meV left. The size correction (after Kumagai and Oba) uses a static permittivity of 21.", "The remaining notes are on the crystal's structure and ground state.", "The gap in r²SCAN+rVV10 is typically 20 to 30% too narrow, by our tests."], "caution": "Some of these results are doubtful; see the notes after them.", "structure": {"cell": {"a": 7.729}, "sites": [["Tl", "6b", 0, 0.5, 0.5], ["V", "2a", 0, 0, 0], ["Se", "8c", 0.1703, 0.1703, 0.1703]], "relaxed_in": "r²SCAN+rVV10", "starting_structure": "a calculated one from the Materials Project"}, "values": {"stable_charges": null, "transition_levels": null, "formation_energy_with_fermi_level_at_valence_band_top_eV": null, "formation_energy_with_fermi_level_in_mid_gap_eV": null}, "ground_state": {"method": "r²SCAN+rVV10", "program": "our DFT code", "energy_above_hull_meV_per_atom": 0, "magnetic_order": "none"}, "notes_on_the_results": {"notes": ["The band edges are HSE06's, by our DFT code, 2.3 eV apart. Aligned by the mean electrostatic potential, HSE06's valence-band top lies 0.17 eV below r²SCAN+rVV10's, and its conduction-band bottom 0.37 eV above r²SCAN+rVV10's, whose gap is 1.76 eV with the supercell's settings. These values leave out spin–orbit coupling, which narrows the ground state's gap by 0.02 eV. Unless it is said below, a deep level stays put while those edges move, so its depth changes by that edge's shift.", "The defect's levels aren't settled, since at a charge of +3 and +2 the whole cell rearranged. Started from the same rearrangement, the perfect supercell gains nothing that matters in PBEsol, so the rearrangement is the defect's own, and reaches too far for this cell.", "The study goes on without counting those runs of the defect, so none of the numbers below is settled. That leaves no calculated state at a charge of +3 and +2, though one there may be stable. It may lie far lower, so any formation energy below may be far too high, and any charge beyond those that were calculated is a guess. As the Fermi level rises through the gap, the defect's charge goes from +1 to −1. (+1/−1) lies 0.23 eV above the valence-band top and 2.07 eV below the conduction-band bottom. It takes more than one electron at once (negative U), and there the charge 0 lies 0.20 eV higher by a hydrogen-like estimate.", "At a charge of −1, it has 1 V at 1.67 Å, where Se had 1 V at 2.28 Å, and lies 0.6 Å off the site. At a charge of +1, it has 1 V at 1.72 Å and 1 Se at 1.89 Å, where Se had 1 V at 2.28 Å, and lies 2.5 Å off the site, and one V atom has moved 1.3 Å away from the defect's site.", "Formation energy, not settled: 1.97 eV with the Fermi level in mid-gap (2.66 eV at the valence-band top and 0.82 eV at the conduction-band bottom), under the conditions of growth that favour the defect most, with chemical potentials, counted from the elements at 0 K, of −1.03 eV for N and −0.52 eV for Se, in equilibrium with N₂ gas at 1000 K and 1 bar, solid VN from the Materials Project and solid Tl₂Se (structure by analogy).", "At a charge of +3 and +2 at least one starting structure didn't settle, or rearranged the whole cell, and is left out.", "These further numbers aren't settled. States at a charge of +3 and +2 aren't counted, since the whole cell rearranged. If they are counted, then by r²SCAN+rVV10's own states, at +3, +2, +1, 0 and −1, (+2/−1) lies 0.35 eV above the valence-band top, and the uncounted state at a charge of +3 misses being stable by 0.07 eV. A carrier in a wide orbital is counted from its band edge there, and moves with it from r²SCAN to HSE06. The energy of so spread a hole depends on the cell. At its one k-point, the perfect crystal's highest filled level lies 0.06 eV below the valence-band top.", "At a charge of +1 it has moved so far that it is really an interstitial beside a vacancy. Only the nearest neighbours are listed, so longer bonds may be left out."]}, "run_times": {"this_property": ["Our DFT code, r²SCAN single point, 2 runs (8 atoms): 6 s (4×4×4 k-mesh) and 10 s (6×6×6 k-mesh) on 4 vCPUs (AMD EPYC).", "Our DFT code, r²SCAN single point with band energies, 2 runs (8 atoms, 4×4×4 k-mesh): 10 s (bands at 19 k-points) and 11 s (bands at 7 k-points) on 4 vCPUs (AMD EPYC).", "Our DFT code, HSE06 single point (8 atoms, 4×4×4 k-mesh): 25 s on 16 vCPUs (Intel Xeon).", "Our DFT code, r²SCAN single point with band energies (8 atoms, 5×5×5 k-mesh, bands at 4 k-points): 14 s on 4 vCPUs (Intel Xeon).", "Our DFT code, r²SCAN DFPT Γ-point phonons, permittivity and Born charges with their ground state (8 atoms, 4×4×4 k-mesh, further k-points of its own for the field's response): 1.7 min on 4 vCPUs (Intel Xeon).", "pydefect, finite-size charge corrections, 16 runs: 1 to 2 s each on 4 vCPUs (AMD EPYC), summing to 25 s.", "Its runs, timed or not, include those on the perfect crystal, and any on an element, but not those behind its hull of competing phases."]}}